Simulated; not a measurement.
{"formula": "YPSe3S", "space_group": "P-1", "property": "one free layer's structure and bands, and the energy to peel it off the crystal", "method": {"name": "r²SCAN+rVV10, with HSE06 for the gap that is marked so", "program": "dft", "known_error": "In our tests its exfoliation energies lay within the wide scatter of measurements for three crystals and 35% under the one measurement for a fourth, the gaps of 11 monolayers were on average a fifth narrower than tunnelling spectra give on a substrate (which itself narrows them), and the ionisation energies of three dichalcogenides were within 0.15 eV of the usual values on a substrate, so that with the narrow gaps their affinities came out 0.4 to 0.6 eV too large, while wide-gap BN's ionisation energy was 1.5 eV too small. Those tests were all without HSE06."}, "notes": ["Here k is in the reciprocal vectors of the layer's cell.", "The layer's values leave out spin–orbit coupling.", "The shortest contact between the crystal's layers is Se–Se.", "The layer was relaxed with about 14 Å of vacuum between its images, keeping its symmetry, and wasn't tested for distortions or unstable vibrations. Its cell is converged to about 0.3% by its stress, with any steps made between relaxations in fixed cells.", "The space group and the ground state are the bulk crystal's, as are the sizes of the errors in the later notes, though their warnings about the method hold for the layer too.", "The remaining notes are on the crystal's structure and ground state.", "The gap in r²SCAN+rVV10 is typically 20 to 30% too narrow, by our tests."], "caution": "Some of these results are doubtful; see the notes after them.", "values": {"exfoliation_energy_meV_per_Å2": 14.4, "exfoliation_energy_meV_per_atom": 54, "layer_band_gap_eV": 2.08, "layer_gap_is_direct": null, "layer_least_direct_gap_eV": 2.09, "layer_least_direct_gap_at": "Γ", "layer_band_gap_hse06_eV": 2.65, "layer_ionisation_energy_eV": 6.48, "layer_electron_affinity_eV": 4.4, "layer_magnetic_order": "none", "layer_thickness_between_outermost_nuclei_Å": 5.19, "layer_strain_when_freed_percent": {"least": -1.8, "greatest": 0.7}, "layer_spacing_in_the_crystal_Å": 6.97, "shortest_contact_between_layers_Å": 3.61}, "structure": {"free_layer": {"layer_group_in_its_standard_setting": "p-1", "cell": {"a": 6.522, "b": 6.856, "gamma": 94.96}, "columns": ["element", "x", "y", "height_Å"], "atoms": [["Y", 0.2074, 0.7856, -0.428], ["Y", 0.7926, 0.2144, 0.428], ["P", 0.6991, 0.7462, -1.465], ["P", 0.3009, 0.2538, 1.465], ["Se", 0.9178, 0.0025, -1.946], ["Se", 0.8985, 0.5034, -1.745], ["Se", 0.3805, 0.2243, -0.687], ["Se", 0.6195, 0.7757, 0.687], ["Se", 0.1015, 0.4966, 1.745], ["Se", 0.0822, 0.9975, 1.946], ["S", 0.4449, 0.7242, -2.596], ["S", 0.5551, 0.2758, 2.596]], "relaxed_in": "r²SCAN+rVV10"}, "bulk_crystal": {"cell": {"a": 6.612, "b": 6.849, "c": 7.009, "alpha": 83.98, "beta": 87.41, "gamma": 83.88}, "sites": [["Y", "2i", 0.2085, 0.2059, 0.0681], ["P", "2i", 0.3083, 0.7673, 0.7967], ["Se", "2i", 0.0928, 0.0353, 0.7312], ["Se", "2i", 0.1133, 0.532, 0.7531], ["Se", "2i", 0.3833, 0.7647, 0.104], ["S", "2i", 0.438, 0.2462, 0.3716]], "relaxed_in": "r²SCAN+rVV10", "starting_structure": "a calculated one from the Open Quantum Materials Database"}}, "ground_state": {"method": "r²SCAN+rVV10", "program": "dft", "energy_above_hull_meV_per_atom": 11, "magnetic_order": "none"}, "notes_on_the_results": {"notes": ["The layer's gap comes out indirect, with its valence top at k = (0.5, 0) and its conduction bottom at Γ, but by under 0.1 eV, too little for the method to settle.", "In HSE06, by the DFT code, at the same positions and without spin–orbit coupling, the layer's gap is 2.65 eV, direct or nearly so. The crystal's gap in HSE06 is 2.36 eV.", "The remaining notes are on the crystal's structure and ground state.", "Another structure of this formula, one from OQMD in space group P-1 too but with its atoms arranged differently, lies 10 meV per atom below the crystal."]}, "run_times": {"this_property": ["r²SCAN+rVV10 single point, 9 runs (12 atoms, 4×4×4 k-mesh): 6 to 20 s each on 16 vCPUs (AMD EPYC), summing to 76 s.", "r²SCAN+rVV10 single point, 2 runs (12 atoms, 16 k-points, cell with vacuum): 15 to 21 s each on 4 vCPUs (AMD EPYC).", "r²SCAN+rVV10 relaxation in a fixed cell, 6 runs (12 atoms, 16 k-points, cell with vacuum): from 10 s (5 steps) to 17 s (6 steps) on 16 vCPUs (AMD EPYC), summing to 77 s.", "r²SCAN+rVV10 single point with band energies, 2 runs (12 atoms, 16 k-points, cell with vacuum): 13 s (bands at 25 k-points) and 16 s (bands at 54 k-points) on 16 vCPUs (AMD EPYC).", "HSE06 single point with band energies (12 atoms, 9 k-points, bands at 3 k-points, cell with vacuum): 20 s on 32 vCPUs (AMD EPYC).", "HSE06 single point with band energies (12 atoms, 36 k-points, bands at 3 k-points): 22 s on 16 vCPUs (AMD EPYC).", "Together these used 67 vCPU-minutes."]}}